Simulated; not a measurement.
{"formula": "Ba2SrNbO6", "space_group": "P2_1/c", "property": "plasma frequency and Fermi velocity", "method": {"name": "r²SCAN", "program": "The DFT code and BoltzTraP2 26.3.1", "known_error": "In our tests on 28 metals, its plasma frequencies missed the measured ones by 13% in the median and were mostly too high, most of all in the magnets Fe and FeSn, at 1.7 and 2.6 times the measured."}, "notes": ["BoltzTraP2 interpolated the bands from 468 irreducible k-points. The sums over the Fermi surface are at 300 K, without spin–orbit coupling. The plasma frequency is Drude's, unscreened. All electrons are taken to have one mean free path λ, which isn't calculated. Correlations that make electrons heavier are left out.", "These are the figures of the magnetic order that is given, and can change much with that order.", "The remaining notes are on the crystal's structure and ground state.", "r²SCAN can give a metal moments that are too large, or that the real one lacks, and can choose the wrong order."], "caution": "The crystal's structure or ground state is in some doubt; see the notes after the results.", "values": {"plasma_frequency_eV": 0.55, "rms_fermi_velocity_1e5_m_per_s": 0.77, "resistivity_times_mean_free_path_1e-16_ohm_m2": 134, "lowest_plasma_frequency_eV": 0.49, "highest_plasma_frequency_eV": 0.62, "resistivity_times_mean_free_path_along_best_axis_1e-16_ohm_m2": 108, "resistivity_times_mean_free_path_along_worst_axis_1e-16_ohm_m2": 163, "spin_polarisation_of_current_percent": -100}, "structure": {"cell": {"a": 6.128, "b": 6.188, "c": 10.579, "beta": 125.05}, "sites": [["Ba", "4e", 0.2586, 0.0324, 0.7489], ["Sr", "2a", 0, 0, 0], ["Nb", "2d", 0.5, 0, 0.5], ["O", "4e", 0.1991, 0.0246, 0.2776], ["O", "4e", 0.2842, 0.6938, 0.0383], ["O", "4e", 0.3561, 0.2453, 0.0464]], "relaxed_in": "r²SCAN", "starting_structure": "a calculated one from the Alexandria database"}, "ground_state": {"method": "r²SCAN", "program": "dft", "energy_above_hull_meV_per_atom": 90, "magnetic_order": "ferromagnetic", "kind_of_order_is_decided_in_this_method": false}, "notes_on_the_results": {"notes": ["The plasma frequency is 0.62 eV along b, 0.52 at 2° from the normal to the ab plane and 0.49 at 2° from a, with a root mean square of 0.55.", "The resistivity times λ is 108 × 10⁻¹⁶ Ω m² along b, 144 at 14° from the normal to the ab plane and 163 at 14° from a, with a harmonic mean of 134.", "The mean plasma frequency is 0.00 eV for the majority spin and 0.55 eV for the minority spin, which add in squares. In these sums the two spins have 0.00 and 0.32 states per eV and atom. With one relaxation time, the current's spin polarisation is 100%, in favour of the minority spin.", "The remaining notes are on the crystal's structure and ground state.", "The magnetic order is undecided, since the lowest states are too close to rank with confidence.", "The crystal's carriers and moments are those of holes in its anions' p bands. A functional without exact exchange spreads such holes too far, and so can a hybrid on the same symmetric structure. A real crystal would probably trap them, on single anions or in bonds between two, and not be a magnetic metal."]}, "run_times": {"this_property": ["r²SCAN single point with band energies, 5 runs (20 atoms, 280 k-points, spin-polarised): from 44 s (bands at 185 k-points) to 81 s (bands at 468 k-points) on 16 vCPUs, summing to 5.2 min.", "BoltzTraP2, band interpolation and Boltzmann transport, 3 runs (20 atoms, 19 bands): from 5 s (185 irreducible k-points) to 6 s (468 irreducible k-points) on 4 vCPUs (AMD EPYC), summing to 17 s.", "Together these used 84 vCPU-minutes."]}}